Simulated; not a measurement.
{"material": "amorphous Be₀.₇Si₀.₃O₁.₃ on monolayer WS₂", "family": "amorphous insulators on monolayer channels", "design": {"channel": "WS2", "host": "Be", "guest": "Si", "share": 0.3, "nitrogen": 0}, "what": "one cell of amorphous Be₀.₇Si₀.₃O₁.₃", "formula": "Be42O78Si18", "method": "Quenched from the melt with the learned potential PET-MAD, which also gave the vibrations, and relaxed with its cell in r²SCAN (our DFT code). The gap with vibrations is from one snapshot, so its difference from the gap at rest is noisy. A gap is at Γ. It passes over one filled level for every 20 anions, and up to as many empty ones that are spread over fewer than ten atoms. The optical permittivity is from r²SCAN in VASP.", "check_against_measurements": {"summary": "This method failed its check, against 20 barriers for holes by photoemission on MoS₂ and WS₂ of one or more layers. A change of insulator was 1.31 eV off (root mean square), where 0.5 was allowed and predicting no change gives 1.28. The values were 1.0 eV off, and the worst, one each of TiO₂ and ZnO, 2.5 eV. Three changes of channel on silica were 0.95 eV off, against 0.57. Six conduction edges by internal photoemission were from 0.4 eV too low to 1.4 eV too high. These figures are from before hydrogen was tethered to the anions in the melt. The channel's gap, which the barrier for electrons subtracts, is unchecked, as are the density, the permittivity and the bonds.", "properties": {}}, "caveats": ["By our own rule, a cell is partly crystallised if its cations' strongest Bragg peak is over half a perfect crystal's. Glassy ones have 0.15 to 0.4 of it, and some lie between.", "The hybrid's gaps of these glasses can miss those of real films by about 2 eV either way. Silica's is 9.9 eV against a measured 8.9 (Afanas'ev and Stesmans, 2000)."], "quench_ps": 14.7, "partly_crystallised": false, "density_g_cm3": 2.288, "optical_permittivity_zz": 2.393, "gap_ev": {"r2scan": 5.444, "hse06": 6.587, "dielectric_dependent_pbe0": 9.034, "dielectric_dependent_pbe0_with_vibrations": 8.428}, "cations": {"Be": {"anions_around": 3.31, "median_bond_angstrom": 1.579}, "Si": {"anions_around": 4.0, "median_bond_angstrom": 1.632}}, "largest_force_left_ev_angstrom": 0.021, "structure_from_learned_potential": {"lattice_angstrom": [[11.52, 0.0, 0.0], [0.0, 11.52, 0.0], [0.0, 0.0, 11.52]], "sites_fractional": [["O", 0.4431, 0.0631, 0.7491], ["Si", 0.1511, 0.6135, 0.7823], ["O", 0.0698, 0.7806, 0.4216], ["Be", 0.7599, 0.3573, 0.17], ["O", 0.4779, 0.6771, 0.4871], ["O", 0.4207, 0.3851, 0.2049], ["O", 0.3683, 0.0997, 0.3713], ["O", 0.9826, 0.0488, 0.0886], ["O", 0.8301, 0.284, 0.902], ["O", 0.9549, 0.712, 0.6076], ["Si", 0.2579, 0.6254, 0.2083], ["O", 0.2281, 0.7312, 0.7768], ["Si", 0.4913, 0.6411, 0.3531], ["Be", 0.1762, 0.171, 0.3057], ["Be", 0.1532, 0.2205, 0.8449], ["Si", 0.4873, 0.3384, 0.903], ["O", 0.6056, 0.6731, 0.8592], ["Be", 0.9684, 0.326, 0.9273], ["O", 0.9576, 0.5804, 0.4214], ["Be", 0.7469, 0.6364, 0.8622], ["O", 0.987, 0.8825, 0.7575], ["Be", 0.2402, 0.8548, 0.7259], ["Be", 0.1427, 0.3508, 0.4386], ["O", 0.152, 0.1241, 0.9489], ["Be", 0.0153, 0.3104, 0.6854], ["Si", 0.9966, 0.0565, 0.4429], ["Be", 0.2566, 0.0186, 0.4424], ["O", 0.7915, 0.5221, 0.5924], ["Be", 0.4299, 0.0562, 0.2487], ["O", 0.0521, 0.2987, 0.8154], ["Be", 0.0871, 0.57, 0.9811], ["Be", 0.0227, 0.8587, 0.3238], ["O", 0.2906, 0.5405, 0.1005], ["O", 0.3604, 0.6157, 0.3044], ["O", 0.3914, 0.6312, 0.9091], ["O", 0.8299, 0.384, 0.4399], ["Be", 0.866, 0.5098, 0.4797], ["O", 0.9831, 0.0291, 0.5817], ["Si", 0.2151, 0.9923, 0.934], ["Si", 0.788, 0.1529, 0.8624], ["O", 0.891, 0.3543, 0.662], ["O", 0.6548, 0.7159, 0.6376], ["Be", 0.7112, 0.2271, 0.2968], ["O", 0.4581, 0.1313, 0.1508], ["O", 0.8371, 0.2711, 0.2444], ["O", 0.1625, 0.1563, 0.1789], ["O", 0.188, 0.5354, 0.8935], ["O", 0.776, 0.4998, 0.8286], ["O", 0.2557, 0.6926, 0.525], ["O", 0.6431, 0.3302, 0.2319], ["Be", 0.7415, 0.8026, 0.6849], ["Be", 0.5613, 0.3848, 0.6688], ["O", 0.9483, 0.9609, 0.3569], ["O", 0.4914, 0.3028, 0.3983], ["Be", 0.0657, 0.5193, 0.3607], ["Be", 0.7405, 0.3955, 0.9175], ["Be", 0.4597, 0.5746, 0.5931], ["O", 0.1348, 0.0812, 0.4023], ["Be", 0.8677, 0.0, 0.0383], ["Be", 0.7822, 0.3613, 0.5705], ["Be", 0.3491, 0.9997, 0.6675], ["O", 0.8895, 0.8699, 0.0467], ["O", 0.0521, 0.8238, 0.1965], ["O", 0.0217, 0.6565, 0.8155], ["Si", 0.9066, 0.9831, 0.6927], ["O", 0.2605, 0.2115, 0.7597], ["O", 0.1437, 0.9057, 0.0182], ["O", 0.9782, 0.4921, 0.9852], ["Be", 0.4197, 0.12, 0.03], ["Be", 0.5634, 0.6621, 0.724], ["O", 0.9365, 0.1822, 0.427], ["O", 0.1218, 0.2778, 0.5834], ["O", 0.1072, 0.6766, 0.0553], ["Be", 0.3622, 0.7145, 0.7985], ["Be", 0.4018, 0.1936, 0.7885], ["O", 0.6768, 0.1719, 0.4036], ["Be", 0.0146, 0.911, 0.0945], ["Be", 0.0386, 0.6791, 0.1766], ["O", 0.3486, 0.009, 0.9772], ["O", 0.3624, 0.4913, 0.5632], ["O", 0.2413, 0.2794, 0.3667], ["O", 0.159, 0.5395, 0.6657], ["O", 0.7952, 0.6543, 0.9894], ["O", 0.5667, 0.994, 0.9184], ["Si", 0.4973, 0.7205, 0.9361], ["Si", 0.238, 0.2027, 0.6191], ["O", 0.268, 0.8885, 0.3909], ["Be", 0.6517, 0.9952, 0.0186], ["O", 0.511, 0.7505, 0.0697], ["Be", 0.854, 0.7473, 0.0671], ["Be", 0.1969, 0.7881, 0.4486], ["O", 0.5726, 0.5219, 0.6557], ["Si", 0.9133, 0.3009, 0.3609], ["Si", 0.3664, 0.2355, 0.417], ["Si", 0.5282, 0.3896, 0.287], ["O", 0.4748, 0.3259, 0.7601], ["Be", 0.9899, 0.6953, 0.4847], ["O", 0.1661, 0.4846, 0.4517], ["O", 0.2693, 0.7662, 0.1799], ["Be", 0.6805, 0.5899, 0.6095], ["Be", 0.161, 0.7941, 0.0967], ["O", 0.4376, 0.2059, 0.9254], ["Be", 0.6153, 0.2503, 0.4814], ["Si", 0.0728, 0.1573, 0.0747], ["Be", 0.3117, 0.5355, 0.9569], ["O", 0.8123, 0.7349, 0.7839], ["O", 0.3369, 0.8705, 0.6337], ["O", 0.7677, 0.0686, 0.9836], ["O", 0.7826, 0.4435, 0.077], ["O", 0.355, 0.2517, 0.556], ["Be", 0.3815, 0.7511, 0.5784], ["O", 0.2208, 0.9625, 0.7986], ["Si", 0.8692, 0.5493, 0.0527], ["O", 0.3846, 0.4146, 0.9674], ["Be", 0.8345, 0.4668, 0.7146], ["O", 0.6498, 0.3224, 0.586], ["O", 0.0149, 0.275, 0.0409], ["O", 0.6123, 0.3727, 0.9428], ["O", 0.67, 0.1535, 0.7912], ["O", 0.8921, 0.089, 0.788], ["Si", 0.5431, 0.8375, 0.178], ["O", 0.9073, 0.6433, 0.1554], ["Be", 0.3188, 0.857, 0.2721], ["O", 0.562, 0.7418, 0.2821], ["O", 0.2569, 0.065, 0.5832], ["O", 0.5612, 0.5171, 0.3391], ["Be", 0.3684, 0.4308, 0.1001], ["O", 0.127, 0.5977, 0.2588], ["O", 0.4336, 0.9163, 0.2311], ["Be", 0.5711, 0.0716, 0.808], ["Si", 0.9448, 0.7484, 0.7393], ["O", 0.4302, 0.6771, 0.6885], ["O", 0.643, 0.9213, 0.1309], ["Be", 0.4426, 0.955, 0.8897], ["Si", 0.2404, 0.5519, 0.5489], ["O", 0.7855, 0.9237, 0.6591], ["O", 0.0349, 0.3693, 0.3452], ["O", 0.4328, 0.824, 0.8606]]}, "structure_after_r2scan": {"lattice_angstrom": [[11.65, -0.095, 0.326], [-0.095, 11.516, -0.209], [0.326, -0.209, 11.548]], "sites_fractional": [["O", 0.4556, 0.0744, 0.7292], ["Si", 0.1498, 0.6164, 0.778], ["O", 0.0736, 0.786, 0.4238], ["Be", 0.7603, 0.3578, 0.177], ["O", 0.4787, 0.6788, 0.4798], ["O", 0.4349, 0.3924, 0.1766], ["O", 0.3646, 0.1011, 0.3661], ["O", 0.971, 0.0509, 0.0906], ["O", 0.8246, 0.2845, 0.9177], ["O", 0.9542, 0.7184, 0.6123], ["Si", 0.2562, 0.6329, 0.2031], ["O", 0.2351, 0.7293, 0.7734], ["Si", 0.4879, 0.6448, 0.3434], ["Be", 0.1749, 0.1582, 0.3058], ["Be", 0.1546, 0.2205, 0.8515], ["Si", 0.4849, 0.3381, 0.8985], ["O", 0.6037, 0.6677, 0.855], ["Be", 0.9663, 0.3279, 0.9443], ["O", 0.9583, 0.5866, 0.426], ["Be", 0.7446, 0.6358, 0.8695], ["O", 0.9814, 0.8911, 0.7608], ["Be", 0.2545, 0.8557, 0.7281], ["Be", 0.1556, 0.3739, 0.3771], ["O", 0.1485, 0.1257, 0.9547], ["Be", 0.0146, 0.2938, 0.7069], ["Si", 0.0013, 0.0585, 0.4441], ["Be", 0.2622, 0.0162, 0.4438], ["O", 0.8026, 0.5159, 0.6091], ["Be", 0.4292, 0.0578, 0.2424], ["O", 0.0521, 0.2961, 0.8352], ["Be", 0.0823, 0.5701, 0.9793], ["Be", 0.0243, 0.8593, 0.3283], ["O", 0.2859, 0.5421, 0.0954], ["O", 0.3575, 0.6279, 0.2952], ["O", 0.388, 0.6231, 0.9018], ["O", 0.8515, 0.3799, 0.455], ["Be", 0.8785, 0.5085, 0.4936], ["O", 0.9742, 0.0333, 0.5802], ["Si", 0.2107, 0.9943, 0.9376], ["Si", 0.7852, 0.1542, 0.8696], ["O", 0.8992, 0.3518, 0.6801], ["O", 0.6659, 0.7081, 0.637], ["Be", 0.7085, 0.2335, 0.3061], ["O", 0.4575, 0.1311, 0.1446], ["O", 0.8351, 0.2794, 0.253], ["O", 0.147, 0.1491, 0.1831], ["O", 0.1821, 0.537, 0.8853], ["O", 0.7755, 0.499, 0.8411], ["O", 0.2558, 0.6968, 0.5243], ["O", 0.6426, 0.3244, 0.2363], ["Be", 0.7476, 0.7969, 0.6902], ["Be", 0.5712, 0.3802, 0.6667], ["O", 0.9495, 0.9613, 0.3611], ["O", 0.4695, 0.3151, 0.3806], ["Be", 0.0634, 0.5335, 0.3554], ["Be", 0.734, 0.3944, 0.9242], ["Be", 0.4627, 0.5701, 0.5833], ["O", 0.1415, 0.0733, 0.4071], ["Be", 0.8612, 0.9971, 0.0395], ["Be", 0.8033, 0.3595, 0.5872], ["Be", 0.3696, 0.0018, 0.6542], ["O", 0.8868, 0.8687, 0.0523], ["O", 0.0466, 0.8257, 0.1982], ["O", 0.023, 0.6656, 0.8148], ["Si", 0.9035, 0.9856, 0.6953], ["O", 0.2648, 0.2076, 0.7645], ["O", 0.1377, 0.9088, 0.0228], ["O", 0.9721, 0.4923, 0.9866], ["Be", 0.42, 0.1219, 0.0255], ["Be", 0.5659, 0.6636, 0.7189], ["O", 0.957, 0.1862, 0.4112], ["O", 0.1068, 0.2407, 0.6163], ["O", 0.1043, 0.6782, 0.0519], ["Be", 0.3643, 0.7079, 0.7964], ["Be", 0.4029, 0.1931, 0.7811], ["O", 0.6766, 0.1632, 0.4052], ["Be", 0.0071, 0.9135, 0.0999], ["Be", 0.0336, 0.6825, 0.1737], ["O", 0.3419, 0.0102, 0.9799], ["O", 0.3587, 0.4963, 0.5515], ["O", 0.2384, 0.2758, 0.3503], ["O", 0.1537, 0.5422, 0.6578], ["O", 0.7882, 0.655, 0.998], ["O", 0.5577, 0.9976, 0.9197], ["Si", 0.4923, 0.7112, 0.9343], ["Si", 0.2322, 0.1916, 0.6268], ["O", 0.2743, 0.8859, 0.3916], ["Be", 0.6464, 0.9949, 0.0125], ["O", 0.5034, 0.7425, 0.068], ["Be", 0.848, 0.7484, 0.0754], ["Be", 0.1995, 0.7897, 0.4503], ["O", 0.5742, 0.5126, 0.6358], ["Si", 0.9245, 0.3043, 0.3553], ["Si", 0.3572, 0.2392, 0.4109], ["Si", 0.5225, 0.3905, 0.2737], ["O", 0.4801, 0.3254, 0.7558], ["Be", 0.9913, 0.703, 0.4885], ["O", 0.1697, 0.4935, 0.4354], ["O", 0.2647, 0.7721, 0.173], ["Be", 0.6891, 0.5802, 0.6108], ["Be", 0.1558, 0.798, 0.0963], ["O", 0.4385, 0.204, 0.9194], ["Be", 0.6596, 0.2157, 0.5171], ["Si", 0.0634, 0.1586, 0.0804], ["Be", 0.3027, 0.53, 0.9477], ["O", 0.812, 0.7349, 0.7916], ["O", 0.3545, 0.8698, 0.6355], ["O", 0.765, 0.0631, 0.9826], ["O", 0.775, 0.4469, 0.0875], ["O", 0.3325, 0.258, 0.5484], ["Be", 0.3896, 0.7491, 0.5753], ["O", 0.2192, 0.9587, 0.8038], ["Si", 0.8612, 0.5515, 0.0559], ["O", 0.374, 0.4109, 0.956], ["Be", 0.8429, 0.465, 0.7302], ["O", 0.6737, 0.31, 0.6043], ["O", 0.0079, 0.2779, 0.0572], ["O", 0.6038, 0.3781, 0.9442], ["O", 0.6703, 0.1545, 0.8021], ["O", 0.8902, 0.0972, 0.7874], ["Si", 0.5409, 0.8355, 0.1713], ["O", 0.9023, 0.6473, 0.1571], ["Be", 0.3188, 0.8574, 0.2678], ["O", 0.5607, 0.7466, 0.2748], ["O", 0.268, 0.0569, 0.5838], ["O", 0.5546, 0.5218, 0.3222], ["Be", 0.3677, 0.4375, 0.0883], ["O", 0.1236, 0.6071, 0.2543], ["O", 0.433, 0.9173, 0.2239], ["Be", 0.5649, 0.0769, 0.81], ["Si", 0.9451, 0.7542, 0.7455], ["O", 0.4374, 0.674, 0.6842], ["O", 0.6408, 0.9166, 0.1183], ["Be", 0.4401, 0.9416, 0.9123], ["Si", 0.2392, 0.5555, 0.5405], ["O", 0.784, 0.9217, 0.6685], ["O", 0.0378, 0.3835, 0.3207], ["O", 0.4324, 0.8168, 0.8668]]}, "run_times": ["r²SCAN and HSE06 on the channel in our DFT code, 2 runs (3 to 12 atoms): 22 to 28 s each on 16 vCPUs (AMD EPYC, Intel Xeon).", "melt, quench and vibrations of the glass with PET-MAD, 6 runs (138 atoms): 3,272 to 3,628 s each on 4 vCPUs (AMD EPYC).", "r²SCAN relaxation of the glass in our DFT code, 6 runs (138 atoms): 117 to 315 s each on 16 vCPUs (AMD EPYC).", "levels of the glass in our DFT code, once with HSE06 and twice with dielectric-dependent PBE0, 6 runs (138 atoms): 166 to 280 s each on 16 vCPUs (AMD EPYC, Intel Xeon).", "melt and quench of the film with PET-MAD, 16 runs (159 atoms): 1,668 to 4,202 s each on 4 vCPUs (AMD EPYC, Intel Xeon).", "relaxation of the sheet on the film with PET-MAD and D3, 16 runs (195 atoms): 290 to 954 s each on 4 vCPUs (AMD EPYC, Intel Xeon).", "r²SCAN+rVV10 relaxation of the stack in our DFT code, 16 runs (195 atoms): 58 to 148 s each on 16 vCPUs (AMD EPYC, Intel Xeon)."]}